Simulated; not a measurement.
{"fragment": "Mo(PF3)6", "formula": "MoP6F18", "covered_by": "Cl*, 4 in the cell, or 2.4 a nm²", "face": "tetragonal MoSi₂(112)", "about": "Part of a network of reactions for the thermal atomic layer deposition of MoSi2 on itself. The slab was cut from the crystal at rev-vdW-DF2's lattice (a = 3.215, c = 7.867 Å), and is 8.3 Å thick, with its lowest 57% of atoms held and Si outermost. In rev-vdW-DF2 it had the lowest surface energy of 19 endings of 9 low-index faces that aren't polar, each in its smallest cell, at chemical potentials midway between those of the film's equilibria with its two neighbouring solids. In rev-vdW-DF2's tests of this slab with Cl, CO and an adatom, a finer k-mesh than the energies' moved an energy of adsorption by up to 0.02 eV (1.8%), a wider cell (where the site was the same) by 0.03 eV (2.3%), and more held layers by 0.09 eV (7.4%), where the percentages are of those energies' mean size. Its outer atoms shift off their symmetric places, in patterns that lie within 0.02 eV a cell of one another. The film is taken to be this form of the crystal, though it may grow in another, or be amorphous.", "method": "Plane-wave PAW DFT in our DFT code. rev-vdW-DF2 made the structures and vibrations, from starts that learned potentials proposed, and r²SCAN+rVV10, optB88-vdW and RPBE are single points on those structures. optB88-vdW is close kin to rev-vdW-DF2, so their agreement shows little. RPBE has no dispersion, so it binds large fragments too weakly, to the slab and to each other. A star marks what is adsorbed. Energies are electronic, with no zero-point energy unless they say so. PET-MAD ran with D3 dispersion. The slab is Mo32Si80, with its lowest 64 atoms held, in a cell of 1.65 nm² by 30 Å, with a dipole correction. Its k-mesh is 2×2 shifted for structures and 2×2 shifted for energies, which are extrapolated from a Gaussian smearing of 0.2 eV. Each energy had a search for lower electronic states. rev-vdW-DF2's also tested for a magnet, and the other methods have spin only where it found one. In a bond or a structure the slab's atoms are marked (s) and the layer's (l), and z is from the slab's highest atom under the layer alone. Atoms count as bonded within 1.22 times the sum of their covalent radii plus 0.1 Å, and hollows of different stacking aren't told apart. Wavenumbers are with the slab held still, so by the reduced mass the stretch of a bond to one of its atoms is too low, by up to about half where that atom is much the lighter. The layer is held still too, so the stretch of a heavy atom's bond to one of its light atoms can be several times too low. The layer's copies are spectators, and whatever the equation names is added to them. Every structure has that same count, which stay whole on the slab but are arranged anew, and its energy is taken against the layer alone, as its own search arranged it, which needn't be the lowest way. What is added can squeeze the spectators into the rest of a small cell, which can cost more than on a wide face at this coverage. Only a metal atom that is added, bare or in a complex, may bond to spectators, and not if one of its ligands is their like. Any other bond to one counts as another species, and so as another step. Whether such a layer would form, or last at a process's temperature, isn't tested here.", "the_layer_alone_in_rev-vdW-DF2": {"copies_by_their_bonds": {"Cl to 1 Si": 4}}, "known_errors": ["Against 9 binding energies of H, O and small molecules on Ru, Rh and Ir, derived from measurements, the mean absolute error was 0.33 eV (29% of the mean size) in rev-vdW-DF2, 0.49 (43%) in r²SCAN+rVV10, 0.33 (29%) in optB88-vdW and 0.29 (25%) in RPBE. In rev-vdW-DF2, all of them were too strong. RPBE's error is mostly that of NH₃ and two alkanes, which it binds too weakly or not at all. In rev-vdW-DF2, 7 differences between them of over 0.2 eV (0.61 on average) were 25% off, and 100% had the right sign. So rev-vdW-DF2 missed our pass mark (0.2 eV and 25%, with differences under 50% off and 85% right in sign). Trends between faces are barely tested. No measured case had a halogen, a precursor or a large ligand, or was on Mo or a compound.", "In all 26 whole reactions that were checked against tabulated enthalpies (of metal halides, carbonyls and RuO₄), all four methods put the way from the gaseous precursor to the film too far uphill, by a mean 1.6 to 1.9 eV a molecule (47% to 57% of the mean size). Their spread doesn't show this error, and how it's shared among the steps is unknown.", "That check is of clean faces. Among spectators only two values were checked, water's binding among O on Ru and CO's barrier to burning among O on Rh (with 0.44 of a layer, against the measured 0.5), and the mean absolute error was 0.18 eV (20% of the mean size) in rev-vdW-DF2, 0.33 (37%) in r²SCAN+rVV10, 0.18 (21%) in optB88-vdW and 0.27 (30%) in RPBE. These are too few for a pass.", "A lower arrangement may exist. A fragment that is no step's reactant has seldom had such a start.", "Of 161 random states and tops on covered faces, a search twice as long from another seed found one lower by over 0.1 eV for 29 (18%), by 1.12 eV at most, and only a higher one for 25. It found one for 1 of the 2 that had none.", "In 14 random cases with no spin in the narrower cells, VASP's r²SCAN+rVV10 gave the saddles' heights over their two ends within 0.008 eV of this program's on average (1.0% of their mean size), and 0.04 eV at worst."], "search": "The learned potential PET-MAD relaxed 56 starts, and then 48 changes to the lowest. The starts brought the free molecule down onto the layer or into a hole in it, or took its poses from the clean face, so a lower form may lie behind a barrier. Another learned potential relaxed the lowest again. DFT relaxed 4 of the proposed structures.", "reaction": "Mo(PF3)6(g) → Mo(PF3)6*", "its_energy_eV": {"covered": {"rev-vdW-DF2": -0.6, "r²SCAN+rVV10": -0.74, "optB88-vdW": -0.89, "RPBE": 0.47, "range": "1.36 eV, 201% of their mean size (0.29 eV without RPBE)", "signs": "differ, but only by RPBE's"}, "clean": {"rev-vdW-DF2": -0.51, "r²SCAN+rVV10": -0.64, "optB88-vdW": -0.73, "RPBE": 0.34}}, "rise_from_the_clean_face_eV": {"rev-vdW-DF2": -0.08, "r²SCAN+rVV10": -0.1, "optB88-vdW": -0.15, "RPBE": 0.13, "range": "0.28 eV, 243% of their mean size (0.07 eV without RPBE)", "signs": "differ, but only by RPBE's"}, "in_rev-vdW-DF2": {"bonded": "it lies clear of the slab", "bonded_on_the_clean_face": "no bond to the slab", "bonds_to_the_slab_Å": "none, and the nearest contact is 3.55 Å", "own_bonds_Å": {"Mo1–P3": 2.37, "F2–P3": 1.58, "P3–F4": 1.58, "P3–F5": 1.58, "Mo1–P7": 2.37, "F6–P7": 1.58, "P7–F8": 1.58, "P7–F9": 1.58, "Mo1–P11": 2.36, "F10–P11": 1.58, "P11–F12": 1.58, "P11–F13": 1.58, "Mo1–P15": 2.37, "F14–P15": 1.57, "P15–F16": 1.58, "P15–F17": 1.58, "Mo1–P19": 2.37, "F18–P19": 1.58, "P19–F20": 1.58, "P19–F21": 1.58, "Mo1–P23": 2.37, "F22–P23": 1.58, "P23–F24": 1.58, "P23–F25": 1.57}, "bader_charge_e": -0.1, "bader_charges_e": {"Mo1": 0.62, "F2": -0.79, "P3": 2.26, "F4": -0.8, "F5": -0.8, "F6": -0.8, "P7": 2.25, "F8": -0.81, "F9": -0.79, "F10": -0.79, "P11": 2.26, "F12": -0.79, "F13": -0.79, "F14": -0.79, "P15": 2.27, "F16": -0.79, "F17": -0.79, "F18": -0.79, "P19": 2.25, "F20": -0.81, "F21": -0.8, "F22": -0.79, "P23": 2.27, "F24": -0.79, "F25": -0.79}, "work_function_eV": {"the_layer_alone": 5.33, "with_it": 5.16}, "wavenumbers_cm-1": "8 10 14 19 19 21 22 29 30 36 39 41 53 59 60 71 77 85 86 90 91 169 170 171 194 194 198 198 199 200 203 204 207 211 216 216 315 316 317 341 343 344 355 358 358 359 360 363 404 405 406 465 466 476 479 480 506 784 785 796 802 804 805 811 816 822 825 826 838 840 843 852 853 865 911", "to_the_nearest_spectators_Å": ["F21–Cl(l) 3.47", "F9–Cl(l) 3.51", "P3–Cl(l) 3.97"], "structure_Å": "Mo1 0.00 0.00 4.98; F2 2.39 2.40 4.76; P3 1.48 1.48 3.86; F4 0.92 2.60 2.90; F5 2.61 0.92 2.91; F6 -2.67 -0.62 2.91; P7 -1.85 0.54 3.60; F8 -1.68 1.46 2.33; F9 -3.07 1.30 4.25; F10 -2.97 -1.28 6.13; P11 -1.40 -1.40 6.26; F12 -1.30 -2.97 6.12; F13 -1.31 -1.32 7.83; F14 2.32 0.31 7.52; P15 1.83 -0.62 6.35; F16 3.23 -0.86 5.66; F17 1.75 -1.97 7.17; F18 1.29 -3.08 4.26; P19 0.54 -1.85 3.61; F20 1.49 -1.69 2.35; F21 -0.62 -2.66 2.90; F22 -0.90 3.22 5.64; P23 -0.62 1.83 6.35; F24 -1.95 1.75 7.19; F25 0.33 2.36 7.48; Cl(l) 0.74 -5.75 2.10; Cl(l) -5.79 0.78 2.10; Cl(l) 3.98 4.00 2.10"}, "run_times": ["a search for a fragment's layers with the learned potential PET-MAD (136 atoms): 4,446 s on 16 vCPUs (AMD EPYC).", "anneals by molecular dynamics, and relaxations with a learned potential, and not DFT (116 atoms): 113 s on one shared H100.", "relaxations with a learned potential, and not DFT, 2 runs (116 to 141 atoms): 2 to 3 s each on one shared H100.", "rev-vdW-DF2 relaxation of a slab in our DFT code, 8 runs (116 to 141 atoms): 86 to 1,750 s each on 16 vCPUs (AMD EPYC, Intel Xeon).", "rev-vdW-DF2 single point on a slab in our DFT code, with a search for lower electronic states, 4 runs (116 to 141 atoms): 34 to 540 s each on 16 vCPUs (AMD EPYC, Intel Xeon).", "a search for a fragment's poses with the learned potential PET-MAD (137 atoms): 2,255 s on 16 vCPUs (AMD EPYC).", "a search for a fragment's poses among spectators with the learned potential PET-MAD (141 atoms): 761 s on 16 vCPUs (Intel Xeon).", "r²SCAN+rVV10 single point on a slab in our DFT code, with a search for lower electronic states, 2 runs (116 to 141 atoms): 112 to 426 s each on 16 vCPUs (AMD EPYC, Intel Xeon).", "optB88-vdW single point on a slab in our DFT code, with a search for lower electronic states, 2 runs (116 to 141 atoms): 70 to 149 s each on 16 vCPUs (Intel Xeon).", "RPBE single point on a slab in our DFT code, with a search for lower electronic states, 2 runs (116 to 141 atoms): 40 to 66 s each on 16 vCPUs (AMD EPYC, Intel Xeon).", "rev-vdW-DF2 force constants of an adsorbate by finite differences in our DFT code, 5 runs (141 atoms): 704 to 2,309 s each on 16 vCPUs (AMD EPYC, Intel Xeon)."]}